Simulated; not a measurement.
{"formula": "RbNa3(NO3)4", "space_group": "R32", "property": "electric field gradients and quadrupole couplings", "method": {"name": "r²SCAN", "program": "dft", "known_error": "In our tests on 74 crystals, 83 quadrupole couplings of various elements lay typically 10% from the measured ones, and within 25% four times in five, though small ones can be far off."}, "notes": ["The gradients are for atoms at rest. Vzz is the tensor's principal value of largest size. A coupling is the size of eQVzz/h, for the isotope's tabulated quadrupole moment Q (Stone, IAEA, INDC(NDS)-0833, 2021). A site's number counts its element's sites in the structure's order.", "The remaining notes are on the crystal's structure and ground state.", "The gap in r²SCAN is typically 20 to 30% too narrow, by our tests."], "caution": "Some of these results are doubtful; see the notes after them.", "structure": {"cell": {"a": 10.445, "c": 8.825}, "sites": [["Rb", "3a", 0, 0, 0], ["Na", "9d", 0.5369, 0, 0], ["N", "3b", 0, 0, 0.5], ["N", "9e", 0.4632, 0, 0.5], ["O", "9e", 0.5839, 0, 0.5], ["O", "9e", 0.88, 0, 0.5], ["O", "18f", 0.0125, 0.2166, 0.8062]], "relaxed_in": "r²SCAN", "starting_structure": "a calculated one from the Alexandria database"}, "values": {"sites": {"Rb": {"Vzz_1e21_V_per_m2": -4.11, "asymmetry": 0.0, "isotope": "87Rb", "quadrupole_coupling_size_MHz": 13.3, "highest_NQR_line_MHz": 6.63}, "Na": {"Vzz_1e21_V_per_m2": -0.22, "asymmetry": 0.69, "Vzz_axis": "at right angles to c", "isotope": "23Na", "quadrupole_coupling_size_MHz": 0.548, "highest_NQR_line_MHz": 0.295}, "N1": {"Vzz_1e21_V_per_m2": -0.23, "asymmetry": 0.0, "isotope": "14N", "quadrupole_coupling_size_MHz": 0.112, "highest_NQR_line_MHz": 0.084}, "N2": {"Vzz_1e21_V_per_m2": -0.26, "asymmetry": 0.3, "isotope": "14N", "quadrupole_coupling_size_MHz": 0.127, "highest_NQR_line_MHz": 0.104}, "O1": {"Vzz_1e21_V_per_m2": 22.1, "asymmetry": 0.8, "isotope": "17O", "quadrupole_coupling_size_MHz": 13.7, "highest_NQR_line_MHz": 3.74}, "O2": {"Vzz_1e21_V_per_m2": 22.0, "asymmetry": 0.87, "isotope": "17O", "quadrupole_coupling_size_MHz": 13.6, "highest_NQR_line_MHz": 3.68}, "O3": {"Vzz_1e21_V_per_m2": 21.6, "asymmetry": 0.9, "isotope": "17O", "quadrupole_coupling_size_MHz": 13.4, "highest_NQR_line_MHz": 3.6}}}, "ground_state": {"method": "r²SCAN", "program": "dft", "energy_above_hull_meV_per_atom": 22, "magnetic_order": "none"}, "notes_on_the_results": {"notes": ["Where the asymmetry is near 1, Vzz's sign and axis say little."]}, "run_times": {"this_property": ["r²SCAN single point with electric field gradients (20 atoms, 175 k-points): 28 s on 4 vCPUs (Intel Xeon)."]}}